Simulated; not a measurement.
{"series": "Core levels after adsorption of the carboxylic acids, RCOOH, on hydroxylated α-Al₂O₃(0001), with 15.3 bridging OH per nm²", "what_changes": "the group R", "about": "These values are gathered from the members' own records, and the series may have further members that aren't given here. A pair of members is compared in the methods that have both. The methods disagree on it if two put it in opposite orders, each by more than any stated margin, and it's otherwise too close to tell if one is within that margin. Signs are counted likewise. A percentage is null where the mean size is within the margin. Agreement between methods doesn't show that they're right.", "quantities": [{"quantity": "O 1s binding energy from the clean face's vacuum level, in eV", "methods_and_checks": ["Plane-wave PAW DFT in VASP 6.6.1, as the difference of total energies with and without a core hole, corrected on a surface for the hole's periodic images. Each functional takes the same structure, which r²SCAN+rVV10 in our DFT code relaxed, mostly from a learned potential's proposal. Each element's binding energies are tied to one measured line, so the functionals' agreement on their size shows little, and it's their changes between members that test them. The runs have a frozen core, and on our test molecules r²SCAN's 2p shifts of Al, Si, P and S were on average 6 to 7% larger than all-electron PySCF's, by up to 0.6 eV, and some metals' were off by as large a share or more. A small shift whose initial- and final-state parts nearly cancel can be off by a larger one. A member with unlike atoms of an element gives the sort that its note names. Unless the quantity names an element, that atom can be of another element from one member to the next, as the one that binds comes first. Outside metals each face has its own zero, its vacuum level, so a change of binding energy between faces includes that of their potentials, and spectra wouldn't show it as it stands. Members can differ in their site and coverage, and their own records have the known errors."], "members": [{"member": "HCOOH", "note": "1s of O in HCOOH (which has no bond to the surface), bonded to H and C", "r²SCAN": 537.79, "HSE06": 537.76, "PBEsol": 537.78}, {"member": "AcOH", "note": "1s of O in AcOH (which has no bond to the surface), bonded to H and C", "r²SCAN": 537.58, "HSE06": 537.56, "PBEsol": 537.56}, {"member": "EtCOOH", "note": "1s of O in EtCOOH (which has no bond to the surface), bonded to H and C", "r²SCAN": 537.51, "HSE06": 537.5, "PBEsol": 537.49}, {"member": "tBuCOOH", "note": "1s of O in tBuCOOH (which has no bond to the surface), bonded to H and C", "r²SCAN": 537.37, "HSE06": 537.35, "PBEsol": 537.35}, {"member": "CF3COOH", "note": "1s of O in CF3COOH, bonded to H and C; its own record has a doubt; its sort is unchecked against measurements", "r²SCAN": 537.16, "HSE06": 537.1, "PBEsol": 537.15}], "agreement": {"margin": 0.1, "all methods": {"on_each_member's_sign": {"agree": 5, "disagree": 0}, "on_each_pair's_order": {"agree": 9, "disagree": 0, "too_close_to_tell": 1}}, "HSE06 against r²SCAN": {"on_each_member's_sign": {"agree": 5, "disagree": 0}, "on_each_pair's_order": {"agree": 9, "disagree": 0, "too_close_to_tell": 1}, "mean_difference": -0.028, "mean_absolute_difference_as_percent_of_the_mean_size": 0.0, "mean_absolute_difference_in_changes_between_members_as_percent_of_their_mean_size": 7.5}, "PBEsol against r²SCAN": {"on_each_member's_sign": {"agree": 5, "disagree": 0}, "on_each_pair's_order": {"agree": 9, "disagree": 0, "too_close_to_tell": 1}, "mean_difference": -0.016, "mean_absolute_difference_as_percent_of_the_mean_size": 0.0, "mean_absolute_difference_in_changes_between_members_as_percent_of_their_mean_size": 2.0}}}, {"quantity": "shift of the named atom's line from the free molecule's, in eV", "methods_and_checks": ["Plane-wave PAW DFT in VASP 6.6.1, as the difference of total energies with and without a core hole, corrected on a surface for the hole's periodic images. Each functional takes the same structure, which r²SCAN+rVV10 in our DFT code relaxed, mostly from a learned potential's proposal. Each element's binding energies are tied to one measured line, so the functionals' agreement on their size shows little, and it's their changes between members that test them. The runs have a frozen core, and on our test molecules r²SCAN's 2p shifts of Al, Si, P and S were on average 6 to 7% larger than all-electron PySCF's, by up to 0.6 eV, and some metals' were off by as large a share or more. A small shift whose initial- and final-state parts nearly cancel can be off by a larger one. A member with unlike atoms of an element gives the sort that its note names. Unless the quantity names an element, that atom can be of another element from one member to the next, as the one that binds comes first. Outside metals each face has its own zero, its vacuum level, so a change of binding energy between faces includes that of their potentials, and spectra wouldn't show it as it stands. Members can differ in their site and coverage, and their own records have the known errors."], "members": [{"member": "HCOOH", "note": "1s of O in HCOOH (which has no bond to the surface), bonded to H and C; counted from free HCOOH's O bonded to H and C", "r²SCAN": -2.96, "HSE06": -2.99, "PBEsol": -2.99}, {"member": "AcOH", "note": "1s of O in AcOH (which has no bond to the surface), bonded to H and C; counted from free AcOH's O bonded to H and C", "r²SCAN": -2.55, "HSE06": -2.58, "PBEsol": -2.58}, {"member": "EtCOOH", "note": "1s of O in EtCOOH (which has no bond to the surface), bonded to H and C; counted from free EtCOOH's O bonded to H and C", "r²SCAN": -2.49, "HSE06": -2.52, "PBEsol": -2.52}, {"member": "tBuCOOH", "note": "1s of O in tBuCOOH (which has no bond to the surface), bonded to H and C; counted from free tBuCOOH's O bonded to H and C", "r²SCAN": -2.45, "HSE06": -2.49, "PBEsol": -2.48}, {"member": "CF3COOH", "note": "1s of F in CF3COOH, bonded to C; counted from free CF3COOH's F bonded to C; its own record has a doubt; its sort is unchecked against measurements", "r²SCAN": -1.93, "HSE06": -1.94, "PBEsol": -1.94}], "agreement": {"margin": 0.1, "all methods": {"on_each_member's_sign": {"agree": 5, "disagree": 0}, "on_each_pair's_order": {"agree": 7, "disagree": 0, "too_close_to_tell": 3}}, "HSE06 against r²SCAN": {"on_each_member's_sign": {"agree": 5, "disagree": 0}, "on_each_pair's_order": {"agree": 7, "disagree": 0, "too_close_to_tell": 3}, "mean_difference": -0.028, "mean_absolute_difference_as_percent_of_the_mean_size": 1.1, "mean_absolute_difference_in_changes_between_members_as_percent_of_their_mean_size": 2.8}, "PBEsol against r²SCAN": {"on_each_member's_sign": {"agree": 5, "disagree": 0}, "on_each_pair's_order": {"agree": 7, "disagree": 0, "too_close_to_tell": 3}, "mean_difference": -0.026, "mean_absolute_difference_as_percent_of_the_mean_size": 1.1, "mean_absolute_difference_in_changes_between_members_as_percent_of_their_mean_size": 1.9}}}, {"quantity": "C 1s binding energy from the clean face's vacuum level, in eV", "methods_and_checks": ["Plane-wave PAW DFT in VASP 6.6.1, as the difference of total energies with and without a core hole, corrected on a surface for the hole's periodic images. Each functional takes the same structure, which r²SCAN+rVV10 in our DFT code relaxed, mostly from a learned potential's proposal. Each element's binding energies are tied to one measured line, so the functionals' agreement on their size shows little, and it's their changes between members that test them. The runs have a frozen core, and on our test molecules r²SCAN's 2p shifts of Al, Si, P and S were on average 6 to 7% larger than all-electron PySCF's, by up to 0.6 eV, and some metals' were off by as large a share or more. A small shift whose initial- and final-state parts nearly cancel can be off by a larger one. A member with unlike atoms of an element gives the sort that its note names. Unless the quantity names an element, that atom can be of another element from one member to the next, as the one that binds comes first. Outside metals each face has its own zero, its vacuum level, so a change of binding energy between faces includes that of their potentials, and spectra wouldn't show it as it stands. Members can differ in their site and coverage, and their own records have the known errors."], "members": [{"member": "HCOOH", "note": "1s of C in HCOOH (which has no bond to the surface), bonded to H and 2 O; its own record has a doubt. Its energy was slow to settle, probably as electrons drifted into a level that the hole pulls down, so every functional's value may include some or all of that transfer. Its values, but for PBEsol's, are from a second start, which stops sooner, with less transfer of electrons, and where a transfer is real the first may be the better.", "HSE06": 293.84, "PBEsol": 293.44}, {"member": "AcOH", "note": "1s of C in AcOH (which has no bond to the surface), bonded to 2 O and C; its own record has a doubt. Its energy was slow to settle, probably as electrons drifted into a level that the hole pulls down, so every functional's value may include some or all of that transfer. Its values, but for PBEsol's, are from a second start, which stops sooner, with less transfer of electrons, and where a transfer is real the first may be the better.", "HSE06": 293.88}, {"member": "EtCOOH", "note": "1s of C in EtCOOH (which has no bond to the surface), bonded to 2 O and C; its own record has a doubt. Its energy was slow to settle, probably as electrons drifted into a level that the hole pulls down, so every functional's value may include some or all of that transfer. Its values, but for PBEsol's, are from a second start, which stops sooner, with less transfer of electrons, and where a transfer is real the first may be the better.", "HSE06": 293.71, "PBEsol": 293.31}, {"member": "tBuCOOH", "note": "1s of C in tBuCOOH (which has no bond to the surface), bonded to 2 O and C; its own record has a doubt. Its energy was slow to settle, probably as electrons drifted into a level that the hole pulls down, so every functional's value may include some or all of that transfer. Its values, but for PBEsol's, are from a second start, which stops sooner, with less transfer of electrons, and where a transfer is real the first may be the better.", "HSE06": 293.37, "PBEsol": 292.97}, {"member": "CF3COOH", "note": "1s of C in CF3COOH, bonded to 2 O and C; its own record has a doubt; its sort is unchecked against measurements. Its energy was slow to settle, probably as electrons drifted into a level that the hole pulls down, so every functional's value may include some or all of that transfer. Its values, but for PBEsol's, are from a second start, which stops sooner, with less transfer of electrons, and where a transfer is real the first may be the better.", "HSE06": 293.85, "PBEsol": 293.4}]}]}